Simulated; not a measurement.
{"formula": "Mg2RhSi2", "space_group": "C2/m", "property": "relaxed structure and formation energy", "method": {"name": "r²SCAN", "program": "dft", "known_error": "On alloys and other crystals with few anions or none in our tests, it missed measured formation enthalpies by 0.05 eV per atom and volumes by 1.5% on average. Its competing phases and elements may have used any of our builds. Put on one zero, their energies agreed within 0.13 meV per atom in nine of ten, but about one magnetic run in fifty ended in another state."}, "notes": ["A learned potential took the relaxation's first steps, and DFT finished it. No distortion of lower symmetry was looked for, except any that an order of spins or orbitals brings, so the crystal may be unstable against one.", "The hull is built from a list of measured and predicted phases of these elements, in the same method. Most of those were relaxed by a learned potential and then loosely by DFT, which in a few left the potential's cell as it was.", "In our tests the cohesive energies of 22 transition metals missed by 0.4 eV per atom on average, and a compound carries its elements' errors in proportion.", "The states at the Fermi level are averaged over about 0.1 eV.", "A label such as Mg1 counts that element's sites, in the structure's order.", "The formation energy is relative to hcp Mg, fcc Rh and diamond Si.", "Our list of phases has no other structure of this formula, so none was compared."], "values": {"formation_energy_eV_per_atom": -0.498, "energy_above_hull_meV_per_atom": 11, "cohesive_energy_eV_per_atom": 4.14, "band_gap_eV": 0.0, "states_at_fermi_level_per_eV_per_atom": 0.26, "unenhanced_sommerfeld_coefficient_mJ_per_K2_per_mol_of_atoms": 0.62, "density_g_per_cm3": 4.14, "volume_Å3_per_atom": 16.68, "magnetic_order": "none", "dimensions_of_bonding": 3, "is_polar": false, "nearest_neighbours_Å": {"Rh–Si": 2.35, "Si–Si": 2.35, "Mg–Si": 2.77}, "neighbours": {"Mg1": "7 Si at 2.77 to 3.23 Å, 4 Rh (1 at 2.87, 2 at 2.92 and 1 at 2.96 Å) and 4 Mg (3 at 3.38 and 1 at 3.39 Å)", "Mg2": "6 Si (1 at 2.81, 1 at 2.85 and 4 at 2.88 Å), 2 Rh at 3.08 Å and 6 Mg at 3.35 to 3.41 Å", "Rh": "4 Si (2 at 2.35, 1 at 2.38 and 1 at 2.42 Å), 6 Mg at 2.87 to 3.08 Å and 2 Rh at 3.12 Å", "Si1": "3 Rh (2 at 2.35 and 1 at 2.38 Å), 1 Si at 2.38 Å and 5 Mg (1 at 2.81, 2 at 2.87 and 2 at 2.92 Å) [1 more Mg at 3.23 Å]", "Si2": "1 Si at 2.35 Å, 1 Rh at 2.42 Å (Si–Si–Rh 116°) and 7 Mg (2 at 2.77, 1 at 2.85 and 4 at 2.88 Å)"}, "lowest_mixture_of_other_formulas": [{"formula": "MgRhSi", "space_group": "Pnma", "share_of_atoms": 0.6, "formation_energy_eV_per_atom": -0.745, "structure_is_from": "OQMD"}, {"formula": "Mg2Si", "space_group": "Fm-3m", "share_of_atoms": 0.3, "formation_energy_eV_per_atom": -0.204, "structure_is_from": "the Materials Project"}, {"formula": "Si", "share_of_atoms": 0.1}], "energy_above_that_mixture_meV_per_atom": 11}, "structure": {"cell": {"a": 9.809, "b": 4.048, "c": 9.502, "beta": 117.89}, "sites": [["Mg", "4i", 0.0045, 0, 0.18], ["Mg", "4i", 0.1927, 0, 0.6072], ["Rh", "4i", 0.2734, 0, 0.1344], ["Si", "4i", 0.3632, 0, 0.9411], ["Si", "4i", 0.4882, 0, 0.6177]], "relaxed_in": "r²SCAN", "before_relaxation": {"source": "a calculated one from the Open Quantum Materials Database", "space_group": "C2/m", "cell": {"a": 9.823, "b": 4.066, "c": 9.544, "beta": 117.5}, "sites": [["Mg", "4i", 0.0047, 0, 0.1804], ["Mg", "4i", 0.1934, 0, 0.6072], ["Rh", "4i", 0.2745, 0, 0.1375], ["Si", "4i", 0.3637, 0, 0.9411], ["Si", "4i", 0.4861, 0, 0.6167]]}}, "notes_on_the_results": {"notes": ["The relaxed crystal is itself among the listed phases, one from OQMD.", "No moments survive from a start with parallel spins."]}, "run_times": {"relaxation_and_ground_state": ["The learned potential PET-MAD, first guess at the structure, which DFT may not use (10 atoms): 12 s on 4 vCPUs (AMD EPYC).", "r²SCAN single point, 3 runs (10 atoms): from 6 s (240 k-points, light settings) to 15 s (64 k-points, spin-polarised) on 4 vCPUs (Intel Xeon), summing to 32 s.", "r²SCAN single point (10 atoms, 540 k-points): 3 s on one H100 GPU.", "r²SCAN relaxation (10 atoms, 240 k-points, 6 steps): 3 s on one H100 GPU.", "r²SCAN relaxation (10 atoms, 540 k-points, 6 steps): 11 s on 16 vCPUs (AMD EPYC).", "r²SCAN single point with band energies (10 atoms, 288 k-points, bands at 346 k-points): 56 s on 4 vCPUs (Intel Xeon Platinum 8488C).", "Together these used 9.6 vCPU-minutes and 6 s of an H100."]}}